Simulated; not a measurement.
{"formula": "Ni12Al4C", "space_group": "P4/mmm", "property": "electric field gradients and quadrupole couplings", "method": {"name": "r²SCAN", "program": "our DFT code", "known_error": "In our tests on 74 crystals, none a known magnet or with a U, 83 quadrupole couplings lay typically 10% from the measured ones, but small ones can be far off, and in four salts with nearly degenerate d orbitals Fe's Mössbauer splittings were mostly 1.6 to 3 times too large."}, "notes": ["The gradients are for atoms at rest. Vzz is the tensor's principal value of largest size. A coupling is the size of eQVzz/h, for the isotope's tabulated quadrupole moment Q (Stone, IAEA, INDC(NDS)-0833, 2021). A site's number counts its element's sites in the structure's order.", "The gradients are those of the magnetic state, whose order, uneven filling of the orbitals or slight distortion can give a site a gradient or an asymmetry that the structure's symmetry forbids. Where it makes a site's atoms differ, the largest is given. An NQR line leaves out the hyperfine field of that order, which would split it."], "caution": "Some of these results are doubtful; see the notes after them.", "structure": {"cell": {"a": 3.633, "c": 13.955}, "sites": [["Ni", "2e", 0, 0.5, 0.5], ["Ni", "2f", 0, 0.5, 0], ["Ni", "2g", 0, 0, 0.1326], ["Ni", "2g", 0, 0, 0.3777], ["Ni", "4i", 0, 0.5, 0.2573], ["Al", "2h", 0.5, 0.5, 0.1397], ["Al", "2h", 0.5, 0.5, 0.3799], ["C", "1a", 0, 0, 0]], "relaxed_in": "r²SCAN", "starting_structure": "a calculated one from the Materials Project"}, "values": {"sites": {"Ni1": {"Vzz_1e21_V_per_m2": -1.59, "asymmetry": 0.09, "isotope": "61Ni", "quadrupole_coupling_size_MHz": 6.21, "highest_NQR_line_MHz": 3.11}, "Ni2": {"Vzz_1e21_V_per_m2": -0.44, "asymmetry": 0.27, "isotope": "61Ni", "quadrupole_coupling_size_MHz": 1.72, "highest_NQR_line_MHz": 0.872}, "Ni3": {"Vzz_1e21_V_per_m2": 1.82, "asymmetry": 0.0, "isotope": "61Ni", "quadrupole_coupling_size_MHz": 7.15, "highest_NQR_line_MHz": 3.57}, "Ni4": {"Vzz_1e21_V_per_m2": -1.25, "asymmetry": 0.0, "isotope": "61Ni", "quadrupole_coupling_size_MHz": 4.89, "highest_NQR_line_MHz": 2.45}, "Ni5": {"Vzz_1e21_V_per_m2": -2.78, "asymmetry": 0.28, "isotope": "61Ni", "quadrupole_coupling_size_MHz": 10.9, "highest_NQR_line_MHz": 5.52}, "Al1": {"Vzz_1e21_V_per_m2": 0.4, "asymmetry": 0.0, "Vzz_axis": "along c", "isotope": "27Al", "quadrupole_coupling_size_MHz": 1.41, "highest_NQR_line_MHz": 0.424}, "Al2": {"Vzz_1e21_V_per_m2": 0.06, "asymmetry": 0.0, "Vzz_axis": "along c", "isotope": "27Al", "quadrupole_coupling_size_MHz": 0.207, "highest_NQR_line_MHz": 0.062}, "C": {"Vzz_1e21_V_per_m2": 0.44, "asymmetry": 0.0}}}, "ground_state": {"method": "r²SCAN", "program": "our DFT code", "energy_above_hull_meV_per_atom": 46, "magnetic_order": "ferromagnetic", "kind_of_order_is_decided_in_this_method": false}, "notes_on_the_results": {"notes": ["By Löwdin's projections, Al1's p orbital along the axis of Vzz holds 0.82 electrons, and the two across it 0.85 each on average; Al2's p orbital along the axis of Vzz holds 0.82 electrons, and the two across it 0.85 each on average. These counts move charge from anions to cations, so they compare only between sites with like neighbours, and to about 0.03 electron. In our tests an imbalance of under 0.2 electron followed the gradient poorly.", "The gradient at Ni1, Ni2, Ni3, Ni4 and Ni5 is less sure than the known error says. In our repeats of gradients over 0.3 × 10²¹ V/m² that passed our other checks, our DFT code's and VASP's sizes differed by over a quarter at 17 of 48 sites of Ni and 12 of 44 of Ir, against 4% of all others.", "At Ni1, Ni2, Ni3, Ni4, Ni5 and C, a coarser mesh of k-points may change the gradient by up to a quarter, or by 0.04 × 10²¹ V/m² where it is small.", "The remaining notes are on the crystal's structure and ground state.", "The magnetic order is undecided, since the lowest states are too close to rank with confidence. DFT often gives a metal weak moments that the real one lacks, so this one's may not be real."]}, "run_times": {"this_property": ["Our DFT code, r²SCAN single point with electric field gradients, 2 runs (17 atoms, spin-polarised): 30 s (484 k-points) and 2.5 min (972 k-points) on 16 vCPUs.", "Our DFT code, r²SCAN single point (17 atoms, 1,296 k-points, spin-polarised): 90 s on 16 vCPUs (AMD EPYC).", "Together these used 72 vCPU-minutes."]}}